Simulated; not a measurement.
{"formula": "Ti5In6", "space_group": "Immm", "property": "electric field gradients and quadrupole couplings", "method": {"name": "r²SCAN", "program": "dft", "known_error": "In our tests on 74 crystals, none a known magnet or with a U, 83 quadrupole couplings lay typically 10% from the measured ones, but small ones can be far off, and in four salts with nearly degenerate d orbitals Fe's Mössbauer splittings were mostly 1.6 to 3 times too large."}, "notes": ["The gradients are for atoms at rest. Vzz is the tensor's principal value of largest size. A coupling is the size of eQVzz/h, for the isotope's tabulated quadrupole moment Q (Stone, IAEA, INDC(NDS)-0833, 2021). A site's number counts its element's sites in the structure's order.", "Spin–orbit coupling is left out, which can move the gradients at and beside In. In our tests it moved some heavy elements' by next to nothing, and Bi's in Bi₂Se₃ by over half.", "The gradients are those of the magnetic state, whose order, uneven filling of the orbitals or slight distortion can give a site a gradient or an asymmetry that the structure's symmetry forbids. Where it makes a site's atoms differ, the largest is given. An NQR line leaves out the hyperfine field of that order, which would split it.", "The remaining notes are on the crystal's structure and ground state.", "r²SCAN can give a metal moments that are too large, or that the real one lacks, and can choose the wrong order."], "caution": "Some of these results are doubtful; see the notes after them.", "values": {"sites": {"Ti1": {"Vzz_1e21_V_per_m2": 1.78, "asymmetry": 0.02, "isotope": "49Ti", "quadrupole_coupling_size_MHz": 10.6, "highest_NQR_line_MHz": 2.27}, "Ti2": {"Vzz_1e21_V_per_m2": 2.2, "asymmetry": 0.04, "isotope": "49Ti", "quadrupole_coupling_size_MHz": 13.2, "highest_NQR_line_MHz": 2.82}, "Ti3": {"Vzz_1e21_V_per_m2": 3.22, "asymmetry": 0.1, "isotope": "49Ti", "quadrupole_coupling_size_MHz": 19.2, "highest_NQR_line_MHz": 4.12}, "In1": {"Vzz_1e21_V_per_m2": 9.08, "asymmetry": 0.55, "Vzz_axis": "along a", "isotope": "115In", "quadrupole_coupling_size_MHz": 169, "highest_NQR_line_MHz": 27.5}, "In2": {"Vzz_1e21_V_per_m2": 9.94, "asymmetry": 0.59, "Vzz_axis": "at 18° to its shortest bond (to Ti)", "isotope": "115In", "quadrupole_coupling_size_MHz": 186, "highest_NQR_line_MHz": 30.1}}}, "structure": {"cell": {"a": 4.594, "b": 7.244, "c": 13.276}, "sites": [["Ti", "2a", 0, 0, 0], ["Ti", "4i", 0, 0, 0.2937], ["Ti", "4j", 0.5, 0, 0.1508], ["In", "4h", 0, 0.2027, 0.5], ["In", "8l", 0, 0.2833, 0.1505]], "relaxed_in": "r²SCAN", "starting_structure": "a calculated one from the Alexandria database"}, "ground_state": {"method": "r²SCAN", "program": "dft", "energy_above_hull_meV_per_atom": 78, "magnetic_order": "antiferromagnetic"}, "notes_on_the_results": {"notes": ["By Löwdin's projections, In1's p orbital along the axis of Vzz holds 0.69 electrons, and the two across it 0.84 each on average; In2's p orbital along the axis of Vzz holds 0.70 electrons, and the two across it 0.86 each on average. These counts move charge from anions to cations, so they compare only between sites with like neighbours, and to about 0.03 electron. In our tests an imbalance of under 0.2 electron followed the gradient poorly.", "At Ti1, Ti2 and Ti3, a coarser mesh of k-points may change the gradient by up to a quarter, or by 0.04 × 10²¹ V/m² where it is small."]}, "run_times": {"this_property": ["r²SCAN single point with electric field gradients, 2 runs (22 atoms, spin-polarised): 53 s (210 k-points) and 3.2 min (440 k-points) on 16 vCPUs (Intel Xeon).", "r²SCAN single point (22 atoms, 210 k-points, spin-polarised): 2.3 min on 16 vCPUs (Intel Xeon).", "Together these used 1.7 vCPU-hours."]}}